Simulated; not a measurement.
{"formula": "BiFe2SnO6", "space_group": "P1", "property": "magnetic ground state among collinear orders", "method": {"name": "r²SCAN+U (U = 2.5 eV on Fe)", "program": "dft", "known_error": "On oxides and halides with a U in our tests, it told rightly whether a magnet has a net moment or is an antiferromagnet in 158 of 184, missed measured ordered moments by 0.3 μB on average, and gave an order to 10 of 11 that really have none. Its competing phases and elements may have used any of our builds. Put on one zero, their energies agreed within 0.13 meV per atom in nine of ten, but about one magnetic run in fifty ended in another state."}, "notes": ["The moments are spins alone, and a site's is that within a sphere whose radius is about 0.4 of its atom's shortest bond.", "A label such as Fe1 counts that element's sites, in the structure's order.", "The values with spin–orbit coupling rest on a further run, with no atom moved and the spins started along c. All the others leave it out.", "In our tests on oxides, the gap in r²SCAN with a U missed measured ones by 0.5 eV on average, and was about as often too wide as too narrow."], "caution": "Some of these results are doubtful; see the notes after them.", "structure": {"cell": {"a": 5.4, "b": 5.399, "c": 5.748, "alpha": 91.05, "beta": 117.03, "gamma": 119.78}, "sites": [["Bi", "1a", 0, 0, 0], ["Fe", "1a", 0.5465, 0.2703, 0.8335], ["Fe", "1a", 0.564, 0.7837, 0.3548], ["Sn", "1a", 0.9659, 0.4855, 0.4596], ["O", "1a", 0.0511, 0.1856, 0.6374], ["O", "1a", 0.0881, 0.4507, 0.1671], ["O", "1a", 0.4418, 0.8814, 0.6422], ["O", "1a", 0.5147, 0.0705, 0.1699], ["O", "1a", 0.7046, 0.6319, 0.158], ["O", "1a", 0.7516, 0.5787, 0.6364]], "relaxed_in": "r²SCAN+U (U = 2.5 eV on Fe)", "starting_structure": "a calculated one from the Alexandria database"}, "values": {"magnetic_order": "ferrimagnetic", "kind_of_order_is_decided_in_this_method": true, "net_moment_μB_per_formula_unit": 1.0, "magnetisation_T": 0.095, "site_moments_μB": {"Fe1": -3.38, "Fe2": 3.91, "O1": 0.05, "O2": 0.1, "O4": 0.1, "O5": 0.09, "O6": 0.05}, "with_spin_orbit": {"sizes_of_spin_moments_μB": {"Fe": {"from": 3.38, "to": 3.91}}, "net_spin_moment_μB_per_formula_unit": 1.0}, "without_it_on_the_same_k_points": {"sizes_of_spin_moments_μB": {"Fe": {"from": 3.38, "to": 3.91}}, "net_spin_moment_μB_per_formula_unit": 1.0}, "list_of_orders": [{"order": "the ground state's order (spins opposed in all of the Fe1–Fe2 pairs at 3.83 Å, all at 3.89 Å, all at 3.92 Å and all at 4.02 Å)", "energy_meV_per_magnetic_atom": -73}, {"order": "spins opposed in all of the Fe1–Fe2 pairs at 3.83 Å, all at 3.89 Å, none at 3.92 Å and all at 4.02 Å", "energy_meV_per_magnetic_atom": -58}, {"order": "spins opposed in all of the Fe1–Fe2 pairs at 3.83 Å, none at 3.89 Å, all at 3.92 Å and all at 4.02 Å", "energy_meV_per_magnetic_atom": -52}, {"order": "spins opposed in none of the Fe1–Fe2 pairs at 3.83 Å, none at 3.89 Å, none at 3.92 Å and all at 4.02 Å", "energy_meV_per_magnetic_atom": -49}, {"order": "parallel spins", "energy_meV_per_magnetic_atom": 0}]}, "ground_state": {"method": "r²SCAN+U", "program": "dft", "energy_above_hull_meV_per_atom": 85}, "notes_on_the_results": {"notes": ["By their coarse meshes of k-points, the list's energies can be several meV off.", "Spins are opposed in all of the Fe1–Fe2 pairs at 3.83 Å and in all at 3.90 Å. The pairs that O bridges at over 140° are Fe–O–Fe at 3.98 to 4.06 Å (145 to 147°), all opposed.", "This is the lowest state found from 17 collinear starts. The list's distances and energies, per Fe, are from rougher runs with fewer k-points, on the structure relaxed from parallel spins. With the two compared states relaxed and with the full k-points, this state lies 78 meV per Fe below parallel spins. The list leaves out further states, from −46 up.", "The electrons with a U may settle in several states, and this is the lowest that a search found in this cell."]}}